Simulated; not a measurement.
{"formula": "NaFe(PO4)F", "space_group": "Pbcn", "property": "a calculation that gave no result", "of": {"calculation": "magnetocrystalline anisotropy", "settings": {"functional": "r2SCAN", "self-consistent": false}}, "method": {"name": "magnetocrystalline anisotropy, for the crystal as relaxed in r²SCAN+U (U = 2.5 eV on Fe)", "program": "dft"}, "notes": ["The remaining notes are on the crystal's structure and ground state.", "A real form can lie above another if it is made at high pressure or temperature. DFT can also misrank two forms, as r²SCAN puts rutile above anatase, and hcp Co above bcc.", "In our tests on oxides, the gap in r²SCAN with a U missed measured ones by 0.5 eV on average, and was about as often too wide as too narrow.", "r²SCAN+U can choose the wrong magnetic order, or give one to a crystal that really has none."], "caution": "The crystal's structure or ground state is in some doubt; see the notes after the results.", "structure": {"cell": {"a": 5.091, "b": 14.116, "c": 11.387}, "sites": [["Na", "8d", 0.2407, 0.2524, 0.1591], ["Fe", "8d", 0.2155, 0.0218, 0.6672], ["P", "8d", 0.1995, 0.3882, 0.9049], ["O", "8d", 0.0959, 0.411, 0.6173], ["O", "8d", 0.1441, 0.0299, 0.345], ["O", "8d", 0.2304, 0.2073, 0.3567], ["O", "8d", 0.2546, 0.3926, 0.038], ["F", "4c", 0, 0.4126, 0.25], ["F", "4c", 0, 0.8763, 0.25]], "relaxed_in": "r²SCAN+U (U = 2.5 eV on Fe)", "starting_structure": "a measured one from the Crystallography Open Database"}, "ground_state": {"method": "r²SCAN+U", "program": "dft", "energy_above_hull_meV_per_atom": 48, "magnetic_order": "antiferromagnetic"}, "notes_on_the_results": {"notes": ["The anisotropy is not settled, since the spins' response to spin–orbit coupling comes out unstable. An unstable response may be the method's fault, or the calculated collinear order may be no minimum.", "The remaining notes are on the crystal's structure and ground state.", "The crystal lies 48 meV per atom above another structure of this formula, one from our own calculations in space group C2/c."]}, "run_times": {"this_calculation": ["r²SCAN single point with force-theorem magnetic anisotropy, stopped by an error, 2 runs (128 atoms, 6 k-points, spin-polarised): 19 to 22 min each on 16 vCPUs (AMD EPYC).", "r²SCAN single point with force-theorem magnetic anisotropy, stopped by an error (128 atoms, 6 k-points, spin-polarised): 15 min on 32 vCPUs (AMD EPYC).", "Together these used 19 vCPU-hours."]}}